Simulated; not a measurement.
{"formula": "Y2ZnS4", "space_group": "Pnma", "property": "Seebeck coefficient against doping and temperature", "of": {"carriers": "electrons"}, "method": {"name": "Boltzmann equation at a constant relaxation time, on HSE06's bands with spin–orbit coupling, as our own script fitted them to its levels and r²SCAN's", "program": "The DFT code and BoltzTraP2 26.3.1", "known_error": "In our only tests with gaps over 1 eV in r²SCAN, on three oxides and TiCoSb, whose gaps reach 2.2 eV, it fell short of all 14 measured coefficients, typically by a third. Our checks add no k-points between the lines that a note describes, so a value can occasionally be off by several times what they show, above all where many bands cross near an edge, as in a supercell."}, "notes": ["Each mass is that of one parabolic band with as many electrons and the same conductivity or Seebeck coefficient.", "The values without an axis are for grains of all orientations side by side.", "While one sign of carrier conducts, the coefficient depends on how the relaxation time changes with energy, and not on its length. The second set of values has scattering in proportion to the density of states, which in doped crystals missed measurements by more, nearly always falling short, and sometimes had the wrong sign.", "The highest power factor is sought among the dopings of 10¹⁷ to 10²¹ per cm³ that give the coefficient the carriers' own sign, and leave the Fermi level within 0.5 eV of the gap.", "Doping only moves the Fermi level in the static crystal's bands, which is crude at 10²¹ per cm³. Phonon drag and polarons are left out, and whether the crystal can be so doped or so heated isn't calculated.", "The remaining notes are on the crystal's structure and ground state.", "The gap in r²SCAN is typically 20 to 30% too narrow, by our tests."], "caution": "The crystal's structure or ground state is in some doubt; see the notes after the results.", "values": {"net_doping_per_cm3": [1e+18, 1e+19, 1e+20, 1e+21], "seebeck_coefficient_microvolt_per_K": {"300 K": [-514, -322, -172, -57], "600 K": [-652, -455, -266, -100], "900 K": [-709, -511, -316, -134]}, "seebeck_coefficient_with_scattering_by_density_of_states_microvolt_per_K": {"300 K": [-414, -220, -57, -39], "600 K": [-540, -343, -162, -63], "900 K": [-619, -421, -231, -88]}, "seebeck_coefficient_by_axis_microvolt_per_K": {"a": {"300 K": [-534, -342, -183, -41], "600 K": [-650, -452, -260, -83], "900 K": [-703, -505, -309, null]}, "b": {"300 K": [-504, -312, -164, -66], "600 K": [-651, -454, -268, -108], "900 K": [-712, -514, -319, -136]}, "c": {"300 K": [-532, -342, -193, -44], "600 K": [-660, -462, -270, -90], "900 K": [-709, -511, -315, -129]}}, "conductivity_over_relaxation_time_1e18_per_ohm_m_s": {"300 K": [0.041, 0.4, 3.6, 24], "600 K": [0.03, 0.3, 2.8, 22], "900 K": [0.024, 0.24, 2.4, 20]}, "conductivity_over_relaxation_time_by_axis_1e18_per_ohm_m_s": {"a": {"300 K": [0.027, 0.27, 2.6, 17], "600 K": [0.021, 0.21, 2.0, 14], "900 K": [0.017, 0.17, 1.6, 13]}, "b": {"300 K": [0.081, 0.79, 6.6, 44], "600 K": [0.056, 0.55, 5.2, 41], "900 K": [0.046, 0.46, 4.4, 38]}, "c": {"300 K": [0.015, 0.15, 1.4, 11], "600 K": [0.012, 0.12, 1.2, 9.2], "900 K": [0.01, 0.1, 0.99, 8.1]}}, "fermi_level_above_the_conduction_band_bottom_eV": {"300 K": [-0.08, -0.02, 0.06, 0.18], "600 K": [-0.25, -0.13, 0.0, 0.17], "900 K": [-0.44, -0.26, -0.08, 0.15]}, "conductivity_mass_in_electron_masses": {"300 K": [0.69, 0.7, 0.79, 1.2], "600 K": [0.95, 0.95, 1.0, 1.3], "900 K": [1.2, 1.2, 1.2, 1.4]}, "seebeck_mass_in_electron_masses": {"300 K": [1.2, 1.2, 1.6, 1.9], "600 K": [1.7, 1.7, 1.8, 1.8], "900 K": [1.8, 1.8, 1.8, 1.7]}, "highest_power_factor_over_relaxation_time_1e10_W_per_m_K2_s": {"300 K": 13, "600 K": 27, "900 K": 37}, "doping_at_that_power_factor_per_cm3": {"300 K": 3e+20, "600 K": 4e+20, "900 K": 6e+20}, "seebeck_coefficient_at_that_power_factor_microvolt_per_K": {"300 K": -116, "600 K": -161, "900 K": -174}, "gap_of_these_bands_eV": 3.36}, "structure": {"cell": {"a": 13.518, "b": 7.892, "c": 6.306}, "sites": [["Y", "4a", 0, 0, 0], ["Y", "4c", 0.2336, 0.25, 0.4947], ["Zn", "4c", 0.4081, 0.25, 0.912], ["S", "4c", 0.0687, 0.25, 0.7414], ["S", "4c", 0.4096, 0.25, 0.2738], ["S", "8d", 0.1679, 0.5158, 0.2463]], "relaxed_in": "r²SCAN", "starting_structure": "a calculated one from the Materials Project"}, "ground_state": {"method": "r²SCAN", "program": "dft", "energy_above_hull_meV_per_atom": 17, "magnetic_order": "none"}, "notes_on_the_results": {"notes": ["The bands are r²SCAN's, corrected by a fit to HSE06's own levels at 35 k-points. Near the edges the fit misses a point that is left out of it by about 2 meV, on average.", "The bands have a gap of 3.36 eV, against a gap of 2.75 eV in r²SCAN with spin–orbit coupling.", "The sums count the calculated bands' states within 1.2 eV of the band edges, with BoltzTraP2's limit on the Fermi function's argument (fd._FD_XMAX) set to 60. For the second set, our script finds the mean squared velocity at each energy in bins of 0.005 meV, on up to eight randomly shifted k-meshes.", "BoltzTraP2 interpolated the bands from 189 k-points that symmetry leaves distinct, and misses further points near the edges by about 3 meV. The crystal's lattice planes lie up to 13.5 Å apart, so each k-point near a band edge was put on a line of 12 across the zone, at right angles to those planes. As a check, the sums were repeated with lines of half as many, and with a Fourier series that is smoother from one line to the next, each time with other random shifts. That changes the given tables of Seebeck coefficients and conductivities by 5% or less, with a coefficient's size taken as at least 86 μV/K and at most 500. Any that it changes by over 5%, or doesn't give, is null, as is an axis's coefficient wherever its conductivity is. So is any mass or power factor that rests on one, or itself changes by over 10%, or whose best doping isn't settled.", "The remaining notes are on the crystal's structure and ground state.", "Learned potentials relaxed some other structures of this formula and put them higher, and DFT didn't calculate them, so one may still be lower."]}, "run_times": {"this_property": ["r²SCAN+SOC single point with band energies, 6 runs (28 atoms, 18 k-points): from 12 s (bands at 5 k-points) to 98 s (bands at 35 k-points) on 16 vCPUs, summing to 4.2 min.", "Gaussian-process model of a hybrid's correction to the bands, 3 runs: 1 to 2 s each on 4 vCPUs, summing to 5 s.", "HSE06+SOC single point with band energies, 5 runs (28 atoms, 8 k-points, bands at 6 k-points, light settings): 2.6 to 5.4 min each on 32 vCPUs (Intel Xeon), summing to 20 min.", "r²SCAN+SOC single point with band energies, 2 runs (28 atoms, 18 k-points): 3.5 min (bands at 55 k-points) and 3.7 min (bands at 56 k-points) on 16 vCPUs (Intel Xeon).", "BoltzTraP2, band interpolation and Boltzmann transport, 3 runs (28 atoms, 24 bands): from 19 s (189 irreducible k-points) to 31 s (129 irreducible k-points) on 4 vCPUs (AMD EPYC), summing to 79 s.", "Together these used 14 vCPU-hours."]}}